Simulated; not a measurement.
{"subject": "Diffusion of one Mn adatom on Mo(110) under 3% of biaxial compression", "series": ["Adatoms on Mo(110) under 3% of biaxial compression, in which the adatom changes", "Mn adatoms on Mo(110), under strain, in which the biaxial strain changes"], "substrate": "The cell has Mo₆₄ and one adatom, in 10.56 × 10.56 Å at 109°, and is 22.2 Å high. It was cut from the bcc crystal (a = 3.143 Å in r²SCAN+rVV10), with close-packed rows along x, and its lowest 32 atoms are held. The clean slab was relaxed in each semilocal method, also from one random shake, which found nothing lower by over 0.02 eV. No other reconstruction was tried, whatever the real face does.", "method": {"r²SCAN+rVV10": "Plane-wave PAW in the DFT code, with a cutoff of 510 eV (the middle of a smooth one), 3 × 3 k-points centred on Γ, Gaussian smearing of 0.15 eV extrapolated to zero, and a dipole correction. Spin is collinear, with a free moment. Each site and saddle is converged to 0.03 eV/Å on DFT's own forces, and each saddle's DFT curvature along its path is negative or nearly zero, unless a doubt says otherwise. Forces had an SCF tolerance of 1e-6 eV an atom, which is looser than the default. Each energy had the default, and the program's search for lower electronic states.", "PBEsol": "Converged in the same way at its own lattice constant (-0.4%), with a cutoff of 420 eV. Its points began at r²SCAN+rVV10's, and it had no search of its own for other sites or paths.", "RPBE": "Converged in the same way at its own lattice constant (+1.0%), with a cutoff of 420 eV. Its points began at r²SCAN+rVV10's, and it had no search of its own for other sites or paths.", "search": "The learned potential PET-OMat-S v1.0.0, corrected to this case's 17 r²SCAN+rVV10 points, proposed the structures. From 6 unlike places it found 1 site and traced 2 paths between sites, and 2 exchanges with one surface atom, of which DFT followed the lowest if it came within about 0.6 eV of the hops. Every energy here is DFT's, but which sites a saddle joins, and the stability of each point in other directions, rest on that corrected potential. An exchange that DFT didn't follow can still end far below the adatom's lowest site.", "left_out": "The energies have no zero-point or thermal part, and no spin–orbit coupling. The cell is neutral, and the surface has no defects but those named."}, "known_errors": ["No measurement on a strained, capped, alloyed or partly covered metal was compared. Against 87 measured barriers on flat faces, mostly of metals, r²SCAN+rVV10's median error is 26% (0.08 eV), more often too high than too low, which misses our mark of 20%. Between cases that share an adatom or a substrate and differ by over 0.1 eV, it has the right order in 169 of 186 pairs, with a mean error of 47% of the mean difference. The measurements have errors too, and those of different laboratories sometimes differ severalfold. On the 67 that all three have, the median errors are 25% in r²SCAN+rVV10, 26% in PBEsol and 19% in RPBE.", "Against 26 measured adsorption energies of metal atoms, nearly all on metals, r²SCAN+rVV10's median error is 26% (0.53 eV; always guessing the measured median gives 15%), and it binds too strongly in 21. That misses our mark of 10%.", "A harder search from other starts, begun on another potential, was made for 24 random cases of this sort. It changed none of 31 barriers by over 0.03 eV, and 2 more had a value in only one of the searches. Rearranged structures are only met by chance, and it met one over 0.1 eV below the usual search's lowest in 1 of those cases. In one its lowest site was 1.6 eV (20%) higher.", "In 15 random cases on flat metals, two more layers with a finer k-mesh and more vacuum changed barriers by a mean of 0.01 eV (2% of their mean size) and at most 0.03 eV, and adsorption energies by a mean of 0.04 eV (1% or less of their mean size) and at most 0.14 eV. In 1 case the larger cell gave no barrier. In one more the two cells' lowest sites were unlike structures, 2.8 eV apart.", "In 11 random cases on flat metals, a wider cell changed barriers by a mean of 0.01 eV (3% of their mean size) and at most 0.07 eV, and adsorption energies by a mean of 0.04 eV (1% of their mean size) and at most 0.11 eV. In one more the two cells' lowest sites were unlike structures, 1.1 eV apart."], "meanings": "An adsorption energy is from the clean slab and the free atom, and is negative where the atom binds. A barrier for hopping is the highest saddle on the lowest route that was found from the adatom's lowest site to a copy of it, less that site's energy. A structure counts as rearranged, and not as a site, if an atom of the slab has left its place, or if the adatom lies over 2 Å below where it would touch the slab from above (by covalent radii).", "energies_eV": {"barrier for hopping, in the easiest direction": {"r²SCAN+rVV10": 0.261, "PBEsol": 0.297, "RPBE": 0.25}, "adsorption energy": {"r²SCAN+rVV10": -3.317, "PBEsol": -3.711, "RPBE": -2.867}}, "agreement_between_methods": ["The barrier for hopping spans 0.047 eV among these 3 methods, or 17% of their mean size.", "The adsorption energy spans 0.844 eV among these 3 methods, or 26% of their mean size.", "They agree on the sign of each energy that more than one of them gives."], "rates_per_second": {"about": "At 25, 100, 250 and 400 °C, for crossing one copy of that saddle from the site that its barrier counts from, by transition-state theory with no tunnelling or recrossing. Every method takes r²SCAN+rVV10's prefactors, which treat the adatom alone, on a held slab, as a quantum harmonic oscillator. The prefactors haven't been checked against measurements, and an error of 0.1 eV in a barrier changes a rate 49-fold at 25 °C and 5.6-fold at 400 °C.", "hopping, in the easiest direction": {"prefactor": "2.2e12, 2.2e12, 2.2e12, 2.2e12 (from vibrations of 2.0, 2.8 and 5.4 THz at the site, and 2.7 and 5.4 THz across the saddle)", "r²SCAN+rVV10": "8.5e7, 6.6e8, 6.7e9, 2.4e10", "PBEsol": "2.1e7, 2.1e8, 3.0e9, 1.3e10", "RPBE": "1.3e8, 9.2e8, 8.6e9, 2.9e10", "fastest_over_slowest": "6.2, 4.3, 2.8, 2.2"}}, "routes_in_r²SCAN+rVV10": {"barrier for hopping, in the easiest direction": "Routes of this height span the whole plane. On the corrected potential one of them has 1 move, of 2.6 Å, and advances by (2.6, 0.0) Å."}, "sites_and_saddles_in_r²SCAN+rVV10": {"lowest site": {"place": "a long bridge (the lattice's own site)", "nearest_neighbours_A": "2 Mo at 2.62, 2 Mo at 2.96", "height_over_the_clean_slab's_outermost_atom_A": 2.11, "most_displaced_atom_of_the_slab": "Mo, by 0.06 Å", "adatom's_Bader_charge_e": 0.27, "adatom's_Hirshfeld_moment_muB": 4.39, "cell's_moment_muB": 3.63, "change_in_the_work_function_eV": -0.55, "atoms_around_the_adatom_A": "Mn 0.00 0.00 0.00; Mo 0.89 1.26 -2.11; Mo -0.90 -1.26 -2.11; Mo 1.74 -1.23 -2.05; Mo -1.75 1.23 -2.05; Mo 3.53 1.23 -2.09; Mo -0.02 3.74 -2.09; Mo 0.02 -3.74 -2.09; Mo -3.53 -1.23 -2.09; Mo 0.00 0.00 -4.32"}, "saddle of the hop": {"energy_over_the_lowest_site_eV": 0.261, "place": "a short bridge", "nearest_neighbours_A": "2 Mo at 2.58", "height_over_the_clean_slab's_outermost_atom_A": 2.17, "most_displaced_atom_of_the_slab": "Mo, by 0.06 Å", "adatom's_Bader_charge_e": 0.31, "adatom's_Hirshfeld_moment_muB": 4.46, "cell's_moment_muB": 3.75, "change_in_the_work_function_eV": -0.6, "adatom's_rough_share_of_the_motion_along_the_path": 0.99, "atoms_around_the_adatom_A": "Mn 0.00 0.00 0.00; Mo -1.37 -0.02 -2.19; Mo 1.37 0.01 -2.19; Mo 0.42 2.46 -2.13; Mo -0.42 -2.47 -2.13; Mo -2.20 2.48 -2.13; Mo 2.20 -2.48 -2.13"}}, "clean_surface": {"work_function_eV": {"r²SCAN+rVV10": 4.89, "PBEsol": 4.84, "RPBE": 4.56}, "top_layer's_d_band_centre_from_the_Fermi_level_eV": {"r²SCAN+rVV10": {"Mo": -0.26}}}, "free_atom": {"moment_muB": {"r²SCAN+rVV10": 5.0, "PBEsol": 5.0, "RPBE": 5.0}}, "run_times": ["r²SCAN+rVV10 relaxation of a bulk metal in the DFT code (1 atoms): 9 s on 8 vCPUs (AMD EPYC).", "r²SCAN+rVV10 relaxation of a clean slab (64 atoms): 352 s on 16 vCPUs (AMD EPYC).", "search for sites and paths on the learned potential PET-OMat-S v1.0.0 (65 atoms): 84 s on 8 vCPUs (Intel Xeon).", "r²SCAN+rVV10 single points that steer the search in the DFT code, 4 runs (65 atoms): 13 to 18 s each on one H100.", "search for sites and paths on the learned potential PET-OMat-S v1.0.0, corrected to the DFT points so far, 3 runs (65 atoms): 90 to 235 s each on 8 vCPUs (AMD EPYC, Intel Xeon).", "r²SCAN+rVV10 points that settle a minimum, and its search for lower states, in the DFT code (65 atoms): 73 s on one H100.", "r²SCAN+rVV10 points that settle a saddle, and its search for lower states, in the DFT code (65 atoms): 60 s on one H100.", "r²SCAN+rVV10 single point of a clean slab, with the search for lower states, in the DFT code (64 atoms): 581 s on 16 vCPUs (AMD EPYC).", "r²SCAN+rVV10 states of a free atom in the DFT code (1 atoms): 39 s on 8 vCPUs (AMD EPYC).", "r²SCAN+rVV10 single points for the adatom's vibrations in the DFT code, 2 runs (65 atoms): 37 to 47 s each on one H100.", "PBEsol relaxation of a bulk metal in the DFT code (1 atoms): 7 s on 8 vCPUs (AMD EPYC).", "PBEsol relaxation of a clean slab, 2 runs (64 atoms): 20 to 343 s each on 16 vCPUs (AMD EPYC).", "PBEsol single point of a clean slab, with the search for lower states, in the DFT code (64 atoms): 270 s on 16 vCPUs (AMD EPYC).", "PBEsol states of a free atom in the DFT code (1 atoms): 10 s on 8 vCPUs (AMD EPYC).", "PBEsol points that settle a minimum, and its search for lower states, in the DFT code (65 atoms): 43 s on one H100.", "PBEsol points that settle a saddle, and its search for lower states, in the DFT code (65 atoms): 45 s on one H100.", "RPBE relaxation of a bulk metal in the DFT code (1 atoms): 7 s on 8 vCPUs (AMD EPYC).", "RPBE relaxation of a clean slab, 2 runs (64 atoms): 24 to 250 s each on 16 vCPUs (AMD EPYC).", "RPBE single point of a clean slab, with the search for lower states, in the DFT code (64 atoms): 292 s on 16 vCPUs (AMD EPYC).", "RPBE states of a free atom in the DFT code (1 atoms): 13 s on 8 vCPUs (AMD EPYC).", "RPBE points that settle a minimum, and its search for lower states, in the DFT code (65 atoms): 55 s on one H100.", "RPBE points that settle a saddle, and its search for lower states, in the DFT code (65 atoms): 115 s on one H100."]}